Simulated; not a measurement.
{"material": "amorphous SiO₂/largely crystalline HfO₂ with an oxide layer of 75% Gd and 25% Ba", "family": "dipole layers between amorphous silica and largely crystalline hafnia", "design": {"dopant": "Ba", "codopant": "Gd", "share": 75}, "added_cations_1e14_per_cm2": {"Ba": 1.81, "Gd": 5.44}, "method": "Learned potentials made this structure. NEP89 quenched the two films, and PET-MAD relaxed them, and then, with every mass set to 25 u, melted the middle of the stack at 5000 K, held it at 3200 K for 4.5 ps, cooled it to 1400 K in 9 ps and then to 100 K, and relaxed it. r²SCAN in VASP at 420 eV (PAW, Γ point, dipole correction) then relaxed it for up to 12 steps, towards 0.12 eV/Å. Atoms tagged 0 stayed where the potentials put them, and those tagged 2 moved as one body. A threshold shift is the vacuum step of a blank, which is the same stack with a layer of HfO₂, less this stack's. The learned potential is poor for open 4f shells, so it melted Y in place of Gd, and only the DFT relaxation tells the two apart. There Gd is trivalent, with its 4f electrons held in the core, so their levels are left out of the gap. Our DFT code has no PAW file of Eu, Gd or Yb with 4f in the core, so VASP calculated these cells. The undoped ones are our DFT code's.", "check_against_measurements": "This method missed its check: for six elements, differences between mean shifts were 0.32 V off, where 0.25 was allowed and predicting no change gives 0.44. That supports a large change's direction, and not its size. The other quantities are unchecked. No measured shift was compared for Ba. Measured with Gd alone, in other stacks: about −0.35 V from a cap of unknown dose, though +0.11 V without the gate's silicon overlayer (Caraveo-Frescas et al., Applied Physics Letters, 2012).", "limits": "There is no silicon channel, gate metal or fixed charge, and the layer was put at the interface by hand. The potentials have no explicit long-range electrostatics. PET-MAD's energies favour large dipoles more than r²SCAN's do, so it probably exaggerates differences between layers. The slab's free faces can set its gap. The melt's height is fixed by an assumed volume for each oxide, which the added thickness mostly repeats.", "note": "This is one small glass. Its step scatters from glass to glass by 0.6 to 1.2 V, depending on the layer, so only the mean of many is a prediction. A state's shares are of its weight inside VASP's PAW spheres, and another division would give other shares.", "zero_of_the_shifts": "The blank only adds HfO₂ to HfO₂, which should shift nothing, yet its vacuum step lies 0.26 ± 0.05 V from that of the stack with no layer, for an unknown cause. So the zero of these shifts is unsure by about that much, and those from the blank were mostly more negative than the measured ones.", "threshold_shift_of_all_cells_V": {"mean": -0.857, "standard_error": 0.074, "cells": 128, "mean_from_the_stack_with_no_layer": -0.592}, "r2SCAN": {"vacuum_step_hafnia_less_silica_eV": -0.36, "slab_gap_eV": 3.931, "highest_filled_state_shares": {"O": 0.94, "Si": 0.0, "Hf": 0.06, "Gd": 0.0, "Ba": 0.0}, "lowest_empty_state_shares": {"O": 0.28, "Si": 0.08, "Hf": 0.09, "Gd": 0.45, "Ba": 0.1}, "threshold_shift_V": -0.638, "largest_force_left_eV_per_angstrom": 0.077, "dopants": {"Ba": {"effective_coordination_number": 6.52, "oxygen_bond_angstrom": 2.809, "share_of_its_oxygens_on_Si": 0.21, "share_of_its_oxygens_on_Hf": 0.86}, "Gd": {"effective_coordination_number": 5.32, "oxygen_bond_angstrom": 2.275, "share_of_its_oxygens_on_Si": 0.33, "share_of_its_oxygens_on_Hf": 0.75}}, "Si_O_Si_bridges": 42, "oxygens_on_one_Si": 12, "O_O_bonds": 0}, "structure_from_the_learned_potentials": {"cell_angstrom": [10.5, 10.5, 30.0], "elements": "O O Si Si Si Si O Si O O O Si O O O O O O O O Si Si Si Si O O O O O O O Si O O O O O O Si O Si O O O Si Si Si Si O O Si Si Si O O O Si O O O O O O Si Si Si O O O O O O Hf O O O Hf O Hf O O Hf Hf O Hf O O O O Hf O Hf Hf O O O O O O O O O O O O O O O O Hf O O Hf Hf O Hf O O O O Hf Hf Hf O Hf Hf Hf Hf O O O O O O Hf O O O O Hf Hf O O Hf O O Gd Gd Gd O O O Gd O Gd O Gd O Ba O Ba O O", "tags": "0100001111100111010100100100001000100110110110111110111110110001001100001121112222212221222111221122212121111112122221121212122112112221121121211111111111111111111", "positions_angstrom": [[1.488, 1.186, 7.192], [3.311, 1.475, 9.968], [5.208, 3.607, 6.537], [2.001, 6.512, 8.757], [0.108, 1.765, 7.887], [2.524, 10.424, 6.967], [0.803, 7.873, 16.614], [7.567, 2.411, 12.896], [1.577, 2.978, 11.437], [1.521, 0.243, 11.372], [8.58, 2.79, 11.672], [10.142, 4.735, 8.187], [2.964, 9.984, 8.485], [9.662, 9.82, 10.714], [4.607, 9.738, 10.586], [8.959, 9.931, 16.143], [0.076, 7.246, 5.393], [6.492, 8.874, 15.545], [6.92, 10.474, 6.405], [5.4, 9.812, 13.143], [5.449, 0.636, 6.739], [6.545, 5.991, 6.678], [4.942, 6.461, 11.756], [3.738, 6.014, 6.402], [5.057, 3.62, 8.153], [6.727, 3.735, 10.009], [7.717, 6.801, 5.922], [5.443, 2.107, 6.06], [2.614, 6.814, 5.569], [1.752, 9.341, 6.035], [2.147, 7.224, 10.153], [5.653, 4.68, 9.216], [9.348, 0.839, 7.378], [1.266, 7.563, 7.761], [7.133, 10.035, 11.116], [9.539, 5.99, 7.366], [3.376, 6.123, 7.986], [3.474, 7.137, 12.285], [9.225, 3.99, 14.555], [9.103, 8.836, 6.508], [5.774, 9.354, 11.653], [0.544, 1.725, 9.454], [10.342, 3.314, 7.407], [8.768, 8.08, 14.293], [8.182, 3.03, 10.112], [9.23, 7.217, 6.322], [1.445, 4.04, 12.654], [8.077, 8.617, 15.63], [4.818, 5.463, 10.431], [9.171, 4.143, 9.407], [1.778, 1.615, 10.529], [4.172, 0.146, 9.364], [1.96, 7.063, 11.72], [7.783, 3.766, 13.862], [0.943, 8.232, 12.261], [10.352, 10.29, 13.321], [0.31, 9.794, 11.885], [7.96, 9.428, 8.602], [0.057, 3.933, 13.551], [8.189, 1.441, 9.613], [6.523, 4.466, 6.111], [3.907, 4.44, 5.974], [3.986, 0.092, 6.219], [8.254, 10.322, 10.0], [1.427, 7.761, 6.145], [8.323, 10.082, 7.176], [5.343, 5.7, 13.1], [5.9, 7.729, 11.488], [5.176, 6.732, 6.211], [1.083, 5.178, 8.797], [6.45, 5.825, 8.329], [5.37, 0.556, 8.358], [6.934, 1.338, 18.818], [8.336, 7.548, 16.835], [7.542, 4.269, 22.785], [1.127, 1.138, 15.466], [7.44, 9.254, 20.561], [8.609, 2.301, 19.002], [7.543, 8.05, 24.164], [0.547, 6.803, 22.582], [4.042, 4.274, 22.794], [5.793, 5.385, 23.068], [4.041, 8.053, 24.169], [8.375, 7.635, 19.932], [5.793, 0.141, 23.076], [0.542, 4.274, 22.794], [9.292, 1.504, 24.556], [5.711, 5.353, 20.947], [2.291, 1.509, 24.564], [4.042, 2.805, 24.188], [5.793, 1.506, 24.554], [1.192, 7.248, 20.613], [7.524, 5.87, 20.099], [2.515, 5.587, 20.855], [2.293, 9.201, 24.601], [2.292, 3.953, 24.607], [9.174, 5.389, 15.328], [3.378, 6.151, 18.143], [9.289, 3.949, 24.606], [0.545, 9.528, 22.784], [4.035, 1.556, 22.601], [5.547, 8.26, 20.406], [2.291, 6.758, 24.547], [1.742, 5.64, 15.502], [7.541, 1.551, 22.599], [3.962, 0.122, 18.592], [5.93, 0.301, 20.721], [5.547, 2.837, 18.822], [9.265, 5.0, 20.863], [4.94, 2.773, 16.906], [0.372, 8.935, 20.138], [4.03, 6.804, 22.584], [0.432, 0.558, 20.232], [0.544, 8.051, 24.169], [5.794, 9.197, 24.596], [2.292, 0.147, 23.082], [7.542, 9.524, 22.778], [2.97, 8.097, 20.095], [8.281, 4.903, 18.484], [4.041, 9.528, 22.784], [5.455, 0.073, 15.009], [0.542, 2.804, 24.188], [4.079, 9.805, 20.297], [9.294, 6.754, 24.536], [9.902, 3.817, 19.262], [9.292, 5.385, 23.068], [2.292, 5.391, 23.073], [4.401, 6.567, 19.9], [2.359, 0.268, 20.95], [5.796, 3.951, 24.607], [0.676, 4.262, 17.685], [6.067, 6.308, 18.599], [5.791, 6.757, 24.534], [0.544, 1.556, 22.601], [7.542, 2.802, 24.184], [0.324, 6.574, 18.998], [0.756, 2.541, 19.97], [9.291, 9.194, 24.594], [8.019, 1.184, 13.844], [9.734, 0.77, 14.911], [9.294, 0.141, 23.077], [2.988, 2.508, 17.162], [7.541, 6.797, 22.58], [1.547, 6.097, 17.464], [5.487, 4.457, 15.937], [6.303, 1.203, 16.873], [2.403, 0.253, 17.035], [0.05, 7.023, 14.712], [1.444, 3.301, 15.773], [3.849, 9.725, 15.651], [9.607, 2.776, 15.555], [1.33, 5.634, 12.189], [4.916, 3.671, 13.741], [2.658, 3.762, 13.676], [7.244, 5.658, 16.865], [6.031, 2.374, 12.512], [9.774, 8.697, 18.198], [7.734, 9.967, 18.764], [4.224, 7.209, 15.153], [0.573, 0.145, 18.283], [3.338, 2.982, 20.347], [9.093, 0.056, 20.997], [4.647, 1.925, 15.033]]}, "structure_after_r2SCAN": {"cell_angstrom": [10.5, 10.5, 30.0], "elements": "O O Si Si Si Si O Si O O O Si O O O O O O O O Si Si Si Si O O O O O O O Si O O O O O O Si O Si O O O Si Si Si Si O O Si Si Si O O O Si O O O O O O Si Si Si O O O O O O Hf O O O Hf O Hf O O Hf Hf O Hf O O O O Hf O Hf Hf O O O O O O O O O O O O O O O O Hf O O Hf Hf O Hf O O O O Hf Hf Hf O Hf Hf Hf Hf O O O O O O Hf O O O O Hf Hf O O Hf O O Gd Gd Gd O O O Gd O Gd O Gd O Ba O Ba O O", "tags": "0100001111100111010100100100001000100110110110111110111110110001001100001121112222212221222111221122212121111112122221121212122112112221121121211111111111111111111", "positions_angstrom": [[1.488, 1.186, 7.192], [3.329, 1.482, 9.952], [5.208, 3.607, 6.537], [2.001, 6.512, 8.757], [0.108, 1.765, 7.887], [2.524, 10.424, 6.967], [0.909, 7.775, 16.49], [7.606, 2.331, 12.876], [1.608, 3.032, 11.33], [1.54, 0.269, 11.361], [8.613, 2.749, 11.653], [10.142, 4.735, 8.187], [2.964, 9.984, 8.485], [9.709, 9.799, 10.65], [4.636, 9.723, 10.561], [9.045, 9.797, 16.058], [0.076, 7.246, 5.393], [6.584, 8.762, 15.449], [6.92, 10.474, 6.405], [5.441, 9.776, 13.102], [5.449, 0.636, 6.739], [6.545, 5.991, 6.678], [4.992, 6.438, 11.768], [3.738, 6.014, 6.402], [5.057, 3.62, 8.153], [6.743, 3.735, 9.992], [7.717, 6.801, 5.922], [5.443, 2.107, 6.06], [2.614, 6.814, 5.569], [1.752, 9.341, 6.035], [2.182, 7.21, 10.145], [5.653, 4.68, 9.216], [9.348, 0.839, 7.378], [1.266, 7.563, 7.761], [7.175, 10.005, 11.106], [9.539, 5.99, 7.366], [3.376, 6.123, 7.986], [3.534, 7.132, 12.276], [9.291, 3.911, 14.484], [9.103, 8.836, 6.508], [5.81, 9.32, 11.621], [0.544, 1.717, 9.445], [10.342, 3.314, 7.407], [8.844, 7.941, 14.198], [8.191, 3.019, 10.108], [9.23, 7.217, 6.322], [1.476, 4.023, 12.599], [8.164, 8.48, 15.541], [4.824, 5.447, 10.432], [9.178, 4.14, 9.404], [1.793, 1.628, 10.5], [4.172, 0.146, 9.364], [2.027, 7.069, 11.715], [7.816, 3.685, 13.854], [0.998, 8.24, 12.212], [10.338, 10.247, 13.261], [0.342, 9.785, 11.838], [7.96, 9.428, 8.602], [0.071, 3.867, 13.426], [8.197, 1.432, 9.598], [6.523, 4.466, 6.111], [3.907, 4.44, 5.974], [3.986, 0.092, 6.219], [8.28, 10.313, 9.991], [1.427, 7.761, 6.145], [8.323, 10.082, 7.176], [5.392, 5.652, 13.094], [5.947, 7.696, 11.444], [5.176, 6.732, 6.211], [1.083, 5.178, 8.797], [6.45, 5.825, 8.329], [5.37, 0.556, 8.358], [7.03, 1.218, 18.732], [8.406, 7.421, 16.751], [7.702, 4.21, 22.655], [1.178, 1.007, 15.397], [7.575, 9.161, 20.471], [8.68, 2.216, 18.894], [7.703, 7.991, 24.034], [0.708, 6.744, 22.452], [4.203, 4.216, 22.664], [5.953, 5.326, 22.938], [4.201, 7.994, 24.039], [8.501, 7.549, 19.831], [5.953, 0.082, 22.946], [0.703, 4.215, 22.664], [9.452, 1.445, 24.426], [5.858, 5.308, 20.839], [2.452, 1.45, 24.434], [4.202, 2.746, 24.058], [5.953, 1.447, 24.424], [1.357, 7.172, 20.498], [7.663, 5.786, 19.99], [2.683, 5.523, 20.726], [2.453, 9.142, 24.47], [2.453, 3.894, 24.477], [9.31, 5.307, 15.252], [3.464, 6.18, 18.01], [9.449, 3.89, 24.476], [0.706, 9.469, 22.654], [4.195, 1.496, 22.471], [5.696, 8.187, 20.287], [2.451, 6.699, 24.417], [1.881, 5.531, 15.433], [7.701, 1.492, 22.469], [4.148, 0.026, 18.498], [6.085, 0.214, 20.63], [5.647, 2.715, 18.727], [9.401, 4.913, 20.745], [5.009, 2.604, 16.84], [0.555, 8.857, 20.063], [4.191, 6.745, 22.453], [0.58, 0.451, 20.151], [0.705, 7.992, 24.039], [5.955, 9.138, 24.466], [2.453, 0.088, 22.952], [7.703, 9.465, 22.648], [3.132, 8.038, 20.012], [8.411, 4.808, 18.392], [4.201, 9.469, 22.654], [5.524, -0.061, 14.983], [0.703, 2.745, 24.058], [4.235, 9.727, 20.211], [9.454, 6.695, 24.406], [9.997, 3.698, 19.177], [9.453, 5.326, 22.938], [2.452, 5.332, 22.943], [4.546, 6.511, 19.798], [2.522, 0.205, 20.831], [5.956, 3.892, 24.476], [0.763, 4.193, 17.614], [6.179, 6.208, 18.498], [5.951, 6.698, 24.404], [0.704, 1.497, 22.471], [7.703, 2.743, 24.054], [0.448, 6.527, 18.906], [0.861, 2.434, 19.841], [9.452, 9.135, 24.464], [8.059, 1.106, 13.819], [9.78, 0.683, 14.878], [9.454, 0.082, 22.947], [3.062, 2.374, 17.137], [7.701, 6.738, 22.45], [1.627, 6.025, 17.364], [5.504, 4.291, 15.884], [6.396, 1.069, 16.784], [2.49, 0.104, 16.971], [0.194, 6.936, 14.549], [1.531, 3.186, 15.733], [3.949, 9.539, 15.612], [9.679, 2.687, 15.471], [1.384, 5.652, 12.222], [4.927, 3.569, 13.69], [2.676, 3.669, 13.603], [7.338, 5.499, 16.751], [6.084, 2.288, 12.442], [9.869, 8.598, 18.122], [7.84, 9.873, 18.678], [4.333, 7.03, 15.301], [0.648, 0.055, 18.206], [3.446, 2.906, 20.249], [9.245, -0.048, 20.878], [4.669, 1.77, 14.982]]}, "run_times": ["melt and quench of 2 cells with the learned potential PET-MAD, 64 runs (163 atoms): 2,073 to 5,103 s each on 4 vCPUs (AMD EPYC, Intel Xeon).", "r²SCAN relaxation in VASP, 128 runs (163 atoms): 1,079 to 4,768 s each on 16 vCPUs (AMD EPYC, Intel Xeon).", "HSE06 single point in VASP, 4 runs (163 atoms): 1,829 to 2,457 s each on 16 vCPUs (AMD EPYC, Intel Xeon)."]}